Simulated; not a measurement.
{"reaction": "[CaMe2]2 → 2 CaMe2", "what": "Splitting the dimer of dimethylcalcium, in the gas", "ligands": {"Me": "methyl"}, "about": "Each species is calculated as one uncharged molecule in vacuum, in its lowest form found, whatever its form in a real solid, liquid or vapour. Molecules are chosen to fill series, and some have never been made.", "series": ["Splitting the dimer of MMe2, in the gas", "Splitting the dimer of CaZ2, in the gas"], "method": {"program": "The DFT code, in Gaussian basis sets, with all electrons and scalar relativity (X2C).", "structures": "Shapes, conformers and spins were searched with the learned potential OrbMol-v2. The lowest few of each spin were then relaxed in PBE0-D3(BJ), which also gave the harmonic vibrations. That used x2c-TZVPPall on C and H, and the energies' basis on other atoms.", "energies": "Single points on those structures, each with a search for lower electronic states, in x2c-TZVPPall (quadruple zeta from K on) with added diffuse functions, and with no counterpoise correction. Open shells are unrestricted, and so is a singlet where that lowers it. Each species has the spin that is lowest in ωB97M-V, which is the main method. ωB97M(2) is a double hybrid.", "CCSD(T)": "On restricted Hartree–Fock orbitals, in x2c-TZVPPall, plus MP2's change on going to x2c-QZVPPall with added diffuse functions. Hf to Hg instead have cc-pwCVTZ-PP and cc-pwCVQZ-PP, with core potentials. The valence is correlated, with any shells just under it, and the rest is frozen. It isn't extrapolated to a complete basis.", "thermal_terms": "An ideal gas at 1 bar, of rigid rotors with PBE0-D3(BJ)'s unscaled harmonic vibrations. The entropy of modes under about 100 cm⁻¹ is damped by Grimme's formula. Only one conformer counts, so entropies and free energies of floppy molecules are rough. All the methods share these terms, and the spin–orbit shift.", "charges_and_bond_orders": "Intrinsic charges and spin populations come from the DFT code's own form of intrinsic atomic orbitals, and bond orders are Wiberg–Mayer indices in similar orbitals.", "spin_orbit_coupling": "Only degenerate radicals' first-order lowering is counted, from their PBE0 orbitals, or for a free atom from the DFT code's built-in PBE atom."}, "check_against_measurements": "This reaction counts as unchecked, as the check had too few cases like it. On 20 measured enthalpies of splitting dimers (halides of Li, Na, K, Al, Ga, In, Sn and Fe, and Al2Me6), ωB97M-V is off by a mean of 5 kJ/mol (3.1%), and passes the marks that were set beforehand.", "check_of_the_search": "Of 139 random reactions that were searched again, with 2.5 times the effort and other random starts, 0 of 263 species and 2 of 32 saddles came out over 4 kJ/mol lower. The largest fall in a barrier was 41 kJ/mol (13%). The reaction enthalpies moved by a mean of 0.1 kJ/mol (0.04%). That leaves out 1 whose repeat hadn't ended.", "products_less_reactants": {"enthalpy_at_298_K_kJ_per_mol": {"ωB97M-V": 207.4, "PBE0-D3(BJ)": 215.2, "r²SCAN-D4": 225.5, "ωB97M(2)": 212.7, "CCSD(T)": 224.9}, "its_parts_kJ_per_mol": {"ωB97M-V electronic energy": 213.0, "spin–orbit shift": 0.0, "PBE0-D3(BJ) zero-point energy": -6.2, "heating to 298 K": 0.6}, "ωB97M-V_Gibbs_energy_at_1_bar_kJ_per_mol": {"298 K": 150, "500 K": 110, "700 K": 71}, "D3(BJ)_dispersion's_part_of_PBE0's_value_kJ_per_mol": 16.6}, "ceilings_on_the_rate": {"method": "A rough ceiling, as no path was searched: the equilibrium constant, times the rate at which the two products would rejoin if every collision of hard spheres 5 Å across did so, and at most kT/h. A barrier to rejoining, a change of spin or the need to line up makes the real rate lower, perhaps by powers of ten. It's the forward rate alone, in the high-pressure limit, so a small molecule at a reactor's pressure can be far slower, and a surface far faster. The rates aren't checked against measurements, and an error of 10 kJ/mol changes one 8-fold at 300 °C. The methods share their entropies, whose error can be tenfold too, and isn't in the spread.", "200 °C": {"log10_of_the_rate_per_s": {"ωB97M-V": -3.2, "PBE0-D3(BJ)": -4.1, "r²SCAN-D4": -5.2, "ωB97M(2)": -3.8, "CCSD(T)": -5.1}, "spread_across_methods_in_powers_of_ten": 2.0, "in_ωB97M-V": {"set_by": "the products' parting", "ΔH_kJ_per_mol": 205, "log10_of_the_prefactor_of_exp(−ΔH/RT)_per_s": 19.4}}, "300 °C": {"log10_of_the_rate_per_s": {"ωB97M-V": 0.7, "PBE0-D3(BJ)": 0.0, "r²SCAN-D4": -0.9, "ωB97M(2)": 0.3, "CCSD(T)": -0.9}, "spread_across_methods_in_powers_of_ten": 1.7, "in_ωB97M-V": {"set_by": "the products' parting", "ΔH_kJ_per_mol": 204, "log10_of_the_prefactor_of_exp(−ΔH/RT)_per_s": 19.3}}, "400 °C": {"log10_of_the_rate_per_s": {"ωB97M-V": 3.5, "PBE0-D3(BJ)": 2.9, "r²SCAN-D4": 2.1, "ωB97M(2)": 3.1, "CCSD(T)": 2.1}, "spread_across_methods_in_powers_of_ten": 1.4, "in_ωB97M-V": {"set_by": "the products' parting", "ΔH_kJ_per_mol": 202, "log10_of_the_prefactor_of_exp(−ΔH/RT)_per_s": 19.2}}}, "species": [{"species": "[CaMe2]2", "name": "dimethylcalcium dimer", "formula": "C4H12Ca2", "spin": "singlet", "starts_relaxed": {"by the learned potential": 56, "by DFT, until clearly higher": 2}, "in_PBE0-D3(BJ)": {"bonds_to_the_centre": [{"ligand": "Me", "count": 3, "binds": "bridging", "distances_Å": {"Ca–C": [2.42, 2.656]}, "sum_of_those_bonds'_orders": 0.42, "ligand's_intrinsic_charge_e": -0.87}, {"ligand": "Me", "count": 1, "distances_Å": {"Ca–C": 2.403}, "bond_order": 0.41, "relaxed_force_constant_N_per_m": 102, "ligand's_intrinsic_charge_e": -0.84}], "angles_degrees": {"C–Ca–C": [85, 129]}, "distance_between_the_centres_Å": 2.902, "bond_order_between_the_centres": 0.04, "centre's_charge_e": {"intrinsic": 1.71, "Bader": 1.53}, "dipole_moment_D": 9.25, "highest_filled_level_eV": -4.86, "orbital_gap_eV": 3.19, "zero_point_energy_kJ_per_mol": 347.3, "entropy_at_298_K_J_per_mol_K": 497, "strongest_harmonic_infrared_bands_[cm⁻¹,km/mol]": [[420, 166], [478, 232], [518, 124], [3009, 133], [3029, 112]], "atoms_Å": "Ca 0.000 0.000 0.000; C -1.997 -0.477 -1.685; H -2.628 0.285 -2.174; H -2.231 -1.426 -2.198; H -2.475 -0.604 -0.701; C 1.435 -1.528 -1.637; H 1.706 -1.912 -0.641; H 2.408 -1.249 -2.074; H 1.122 -2.440 -2.175; Ca 0.041 -0.009 -2.901; C -0.030 0.008 2.402; H 0.067 1.013 2.838; H -0.958 -0.403 2.827; H 0.781 -0.583 2.854; C 0.626 1.983 -1.656; H 0.666 2.467 -0.668; H -0.036 2.654 -2.230; H 1.638 2.151 -2.063"}}, {"species": "CaMe2", "name": "dimethylcalcium", "formula": "C2H6Ca", "spin": "singlet", "starts_relaxed": {"by the learned potential": 16, "by DFT, until clearly higher": 1}, "in_PBE0-D3(BJ)": {"bonds_to_the_centre": [{"ligand": "Me", "count": 2, "distances_Å": {"Ca–C": 2.38}, "bond_order": 0.45, "relaxed_force_constant_N_per_m": 104, "ligand's_intrinsic_charge_e": -0.82}], "angles_degrees": {"C–Ca–C": [128]}, "centre's_charge_e": {"intrinsic": 1.64, "Bader": 1.51}, "dipole_moment_D": 4.92, "highest_filled_level_eV": -5.28, "orbital_gap_eV": 3.71, "zero_point_energy_kJ_per_mol": 170.6, "entropy_at_298_K_J_per_mol_K": 345, "strongest_harmonic_infrared_bands_[cm⁻¹,km/mol]": [[374, 135], [426, 84], [436, 159], [2979, 90], [3053, 164]], "atoms_Å": "Ca 0.000 0.000 0.000; C -0.664 -2.235 -0.477; H -1.703 -2.472 -0.212; H -0.052 -3.012 0.001; H -0.583 -2.413 -1.559; C 0.821 1.652 -1.503; H 0.307 1.567 -2.471; H 1.888 1.503 -1.723; H 0.723 2.703 -1.200"}}], "notes_on_the_results": {"remarks": ["The dimer is bridged by 3 Me."]}, "run_times": ["search over shapes, conformers and spins, with the learned potential OrbMol-v2, 2 runs (9 to 18 atoms): 26 to 131 s each on 4 vCPUs (AMD EPYC).", "PBE0-D3(BJ) relaxations and vibrations, in the DFT code (18 atoms): 150 s on 8 vCPUs (AMD EPYC).", "single points in four functionals, with PBE0's charges and bond orders, in the DFT code (18 atoms): 110 s on 8 vCPUs (AMD EPYC).", "PBE0-D3(BJ) relaxations and vibrations, in the DFT code (9 atoms): 73 s on 4 vCPUs (AMD EPYC).", "single points in four functionals, with PBE0's charges and bond orders, in the DFT code (9 atoms): 55 s on 4 vCPUs (AMD EPYC).", "CCSD(T) in a triple-zeta basis, and MP2 in a quadruple-zeta one, in the DFT code (18 atoms): 132 s on 16 vCPUs (AMD EPYC).", "CCSD(T) in a triple-zeta basis, and MP2 in a quadruple-zeta one, in the DFT code (9 atoms): 18 s on 8 vCPUs (AMD EPYC)."]}